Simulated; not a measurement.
{"formula": "K", "space_group": "Im-3m", "property": "a first look at the mean thermal expansion and, from orthorhombic up, each axis's", "method": {"name": "quasi-harmonic phonons in a learned potential, starting from the crystal as relaxed in r²SCAN", "program": "the learned potential PET-OMAD", "settings": {"potential": "PET-OMAD"}, "in_general": "The potential, not DFT, relaxes the crystal, whose phonons are calculated with it pulled and pushed. Grüneisen's relation gives the expansion, at the volume of 0 K. A potential's phonons can change erratically with strain. Which axis expands most is often wrong. The potential gives the forces and stresses. Our own scripts relax the crystal and take its compliance and force constants by finite differences, phonopy interpolates those, and the scripts sum over the modes."}, "structure": {"cell": {"a": 5.346}, "sites": [["K", "2a", 0, 0, 0]], "relaxed_in": "r²SCAN", "starting_structure": "a measured one from the Crystallography Open Database"}, "values": {"mean_linear_thermal_expansion_at_300_K_by_a_learned_potential_in_10⁻⁶/K": null, "mean_linear_thermal_expansion_from_300_to_1000_K_by_a_learned_potential_in_10⁻⁶/K": null, "mean_Grüneisen_parameter_at_300_K_by_a_learned_potential": null, "thermal_pressure_coefficient_at_300_K_by_a_learned_potential_in_MPa/K": null, "Reuss_bulk_modulus_at_300_K_by_a_learned_potential_in_GPa": null, "heat_capacity_at_constant_pressure_at_300_K_by_a_learned_potential_in_J/(K·mol_of_atoms)": null, "thermal_expansion_along_a_at_300_K_by_a_learned_potential_in_10⁻⁶/K": null, "thermal_expansion_along_b_at_300_K_by_a_learned_potential_in_10⁻⁶/K": null, "thermal_expansion_along_c_at_300_K_by_a_learned_potential_in_10⁻⁶/K": null}, "notes_on_the_results": {"notes": ["Thermal expansion, quasi-harmonic to first order, in the learned potential PET-OMAD, which learned PBEsol: not settled, since on a structure that the potential relaxed and DFT didn't, the crystal's phonons, averaged over its pulls and pushes, have an imaginary mode of 49i cm⁻¹ at q = (0.50, 0.50, 0.03). It may be unstable, or turn so under a slight strain, but a potential can also invent such a mode. Here q is in the reciprocal axes of the conventional cell."]}, "run_times": {"this_calculation": ["The learned potential PET-OMAD, relaxation (1 atom): 8 s on 4 vCPUs (Intel Xeon).", "The learned potential PET-OMAD, relaxation, and quasi-harmonic phonons in supercells (1-atom unit cell): 15 s on 4 vCPUs (Intel Xeon).", "Together these used 92 vCPU-seconds."]}}